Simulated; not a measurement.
{"formula": "SrMn3(BO3)4", "space_group": "C2", "property": "electronic permittivity and Born charges", "method": {"name": "HSE06 perturbation theory, with the ions held, on the structure from r²SCAN+U (U = 1.7 eV on Mn), in its magnetic order", "program": "dft", "known_error": "In our tests of HSE06 on 15 magnetic insulators, beside four in which it gave no value or didn't finish, the electronic permittivity was typically 6% from the measured one, and no crystal's mean error was much over 10%, except in two compounds of Eu, whose values were 20 and 51% too high."}, "notes": ["The indices and the reflectance, at normal incidence, hold well below the gap and above the vibrations, and the polarisability is by Clausius and Mossotti's relation. A single permittivity is a mean over directions, and the single index and the reflectance follow from the mean electronic permittivity. The principal indices are listed lowest first, and the birefringence is their spread.", "Tensors have x along a and y in the plane of a and b, and a Born tensor is that of the atom at its site's listed position, with a row for each direction of the field. An element's sites are numbered in the structure's order.", "The structure's stability wasn't tested in HSE06.", "The remaining notes are on the crystal's structure and ground state.", "In our tests on oxides, the gap in r²SCAN with a U missed measured ones by 0.5 eV on average, and was about as often too wide as too narrow.", "r²SCAN+U can choose the wrong magnetic order, or give one to a crystal that really has none.", "With a U, an order of the d orbitals can distort a crystal far more than it really does."], "caution": "Some of these results are doubtful; see the notes after them.", "structure": {"cell": {"a": 7.526, "b": 9.411, "c": 6.137, "beta": 112.63}, "sites": [["Sr", "2a", 0, 0, 0], ["Mn", "2a", 0, 0.4336, 0], ["Mn", "4c", 0.2196, 0.7619, 0.5458], ["B", "2b", 0, 0.0449, 0.5], ["B", "2b", 0, 0.4831, 0.5], ["B", "4c", 0.2174, 0.7124, 0.0582], ["O", "2b", 0, 0.6274, 0.5], ["O", "2b", 0, 0.8955, 0.5], ["O", "4c", 0.0615, 0.4093, 0.3455], ["O", "4c", 0.1099, 0.1097, 0.3986], ["O", "4c", 0.1747, 0.7898, 0.216], ["O", "4c", 0.1915, 0.5682, 0.0273], ["O", "4c", 0.198, 0.2792, 0.083]], "relaxed_in": "r²SCAN+U (U = 1.7 eV on Mn)", "starting_structure": "a calculated one from the Alexandria database"}, "values": {"electronic_permittivity": 5.42, "refractive_index": 2.33, "principal_refractive_indices": [2.165, 2.267, 2.535], "birefringence": 0.37, "reflectance_below_the_gap": 0.159, "electronic_polarisability_Å3_per_formula_unit": 28.5, "electronic_permittivity_tensor": [[4.71, 0, 0.19], [0, 5.14, 0], [0.19, 0, 6.4]], "born_charges_e": [{"site": "Sr", "mean": 2.62, "tensor": [[2.73, 0, 0.07], [0, 2.56, 0], [0.23, 0, 2.57]]}, {"site": "Mn1", "mean": 3.79, "tensor": [[4.21, 0, -0.44], [0, 4.29, 0], [-0.28, 0, 2.87]]}, {"site": "Mn2", "mean": 3.75, "tensor": [[3.99, -0.18, 0.18], [-0.62, 3.28, 0.18], [0.16, 0.3, 3.99]]}, {"site": "B1", "mean": 2.76, "tensor": [[2.91, 0, -1.17], [0, 3.6, 0], [-1.17, 0, 1.76]]}, {"site": "B2", "mean": 3.28, "tensor": [[1.7, 0, -0.89], [0, 4.02, 0], [-3.76, 0, 4.11]]}, {"site": "B3", "mean": 2.97, "tensor": [[2.34, 1.07, -1.28], [0.32, 4.18, 0.09], [-1.2, 1.52, 2.39]]}, {"site": "O1", "mean": -2.68, "tensor": [[-2.76, 0, -0.4], [0, -3.61, 0], [-0.43, 0, -1.68]]}, {"site": "O2", "mean": -2.19, "tensor": [[-2.29, 0, -0.22], [0, -3.26, 0], [-0.29, 0, -1.03]]}, {"site": "O3", "mean": -1.91, "tensor": [[-1.09, 0.23, 0.79], [0.47, -1.19, -1.03], [2.38, -1.24, -3.44]]}, {"site": "O4", "mean": -2.02, "tensor": [[-2.43, -1.01, 0.36], [-1.34, -2.24, 0.05], [0.5, 0.35, -1.39]]}, {"site": "O5", "mean": -2.47, "tensor": [[-1.58, 0.09, 0.85], [0.38, -1.82, -0.48], [0.86, -0.52, -4.01]]}, {"site": "O6", "mean": -2.35, "tensor": [[-2.18, -1.56, -0.14], [-1.34, -3.89, -0.4], [-0.43, -1.14, -0.98]]}, {"site": "O7", "mean": -1.75, "tensor": [[-2.3, 1.17, 0.75], [1.1, -2.12, -0.56], [0.58, -0.12, -0.83]]}]}, "ground_state": {"method": "r²SCAN+U", "program": "dft", "energy_above_hull_meV_per_atom": 62, "magnetic_order": "ferromagnetic"}, "notes_on_the_results": {"notes": ["Where the gap without exact exchange is narrow or closed, as it is here, HSE06's electronic permittivity can be far off.", "The remaining notes are on the crystal's structure and ground state.", "The crystal's relaxation began in space group R32 with 20 atoms in the primitive cell, and didn't keep that symmetry.", "The gap depends on the magnetic order: on the k-points of the final runs in r²SCAN+U, an order with opposed spins at +6.1 meV per Mn has a gap of about 0.4 eV, where the given order has none."]}, "run_times": {"this_property": ["HSE06 single point (20 atoms, 45 k-points, spin-polarised): 2.9 min on 16 vCPUs (AMD EPYC).", "HSE06 DFPT permittivity and Born charges with their ground state (20 atoms, 45 k-points, further k-points of its own for the field's response, spin-polarised): 8.4 min on 32 vCPUs (Intel Xeon).", "Together these used 5.3 vCPU-hours."]}}